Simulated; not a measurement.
{"formula": "UFeSi", "space_group": "Pnma", "property": "a calculation that gave no result", "of": {"calculation": "a search for hops corrected by DFT", "settings": {"ion": "Fe", "by": "interstitial", "directions": 1}}, "method": {"name": "a search for hops corrected by DFT, for the crystal as relaxed in r²SCAN", "program": "UPET 0.3.1, and the DFT code"}, "notes": ["The remaining notes are on the crystal's structure and ground state.", "A partly filled 5f shell has several states in r²SCAN, and a calculation can end in one that is up to 0.1 eV per atom above the lowest, with another gap and another ranking of the magnetic orders. In our tests, r²SCAN's volumes for metals with moments on uranium ran from 4% too small to 7% too large.", "DFT can miss strong correlation in the 5f bands of uranium, so the real states at the Fermi level may be quite different.", "r²SCAN can give a metal moments that are too large, or that the real one lacks, and can choose the wrong order."], "caution": "The crystal's structure or ground state is in some doubt; see the notes after the results.", "structure": {"cell": {"a": 7.13, "b": 4.233, "c": 6.578}, "sites": [["U", "4c", 0.0214, 0.25, 0.1781], ["Fe", "4c", 0.356, 0.25, 0.944], ["Si", "4c", 0.195, 0.25, 0.6139]], "relaxed_in": "r²SCAN", "starting_structure": "a measured one from the Crystallography Open Database"}, "ground_state": {"method": "r²SCAN", "program": "dft", "energy_above_hull_meV_per_atom": 0, "magnetic_order": "ferrimagnetic", "kind_of_order_is_decided_in_this_method": false}, "notes_on_the_results": {"notes": ["No barrier is given for interstitial Fe, since DFT didn't settle the saddle in 10 steps from the learned potential's structure. The search ran in the learned potential PET-OMat, in a supercell of 48 atoms that repeats every 9.7 Å, with the crystal's lattice held. The interstitial is neutral, since the crystal is a metal. As the potential relaxes it in this supercell, without DFT, the interstitial can rest in several forms. Form A is at (0.09, 0.17, 0.89), with 2 U at 2.21 to 2.36 Å, 1 Si at 2.29 Å and 2 Fe at 2.48 to 2.78 Å. Form B, which is 0.18 eV higher, is at (0.30, 0.25, 0.33), with 1 U at 2.10 Å and 3 Si at 2.24 to 2.42 Å. Form C, which is 0.55 eV higher, is a pair of Fe atoms 2.28 Å apart that share one Fe site. In r²SCAN, form B is the lowest, and form A is 0.13 eV higher. Energies are counted from the interstitial's lowest form, and the potential's values, in the same supercell, are in brackets. Those values, all of the potential's other figures below and the lengths of the hops come from structures that the potential relaxed and DFT didn't. The potential's figures are counted from its own lowest form, which it puts 0.18 eV below the one that is lowest in r²SCAN. The interstitial's hops calculated in r²SCAN are one from form A to form C, in which 2 atoms move together, by 1.81 and 1.25 Å, with its saddle at 0.93 eV (0.88); one from form A to form C, in which 2 atoms move together, by 1.32 and 0.97 Å, at 1.76 eV (0.65). DFT's steps broke off before they had settled the saddle at 1.76 eV, so that energy is only the last step's, and is no result. The potential's own energies, on structures that it relaxed and DFT didn't, give 0.88 eV in this supercell. DFT has no energy for the saddle that limits the path, so none of its figures counts as a value. The potential's own figures are also in doubt, since the top of a hop that may decide the barrier changes from 0.88 to 0.70 eV between supercells of 48 and 288 atoms. Within one search, any second potential only recalculates the energies, with no atom moved, and its figures aren't given here.", "The remaining notes are on the crystal's structure and ground state.", "Started from a learned potential's guess instead, DFT relaxes the crystal into another form, with space group Pnma and 15.94 Å³ per atom, which is 3 meV per atom lower.", "The ground state's moments on uranium are the spins alone, without the orbital moments that spin–orbit coupling brings. The real moments on uranium, and their order, may be quite different, and in many such metals they vanish.", "The magnetic order is undecided, since the lowest states are too close to rank with confidence.", "Spin–orbit coupling takes the ground state's density of states at the Fermi level from 0.74 to 0.92 per eV per atom. So large a change may come from a sharp peak, and is then unreliable."]}, "run_times": {"this_calculation": ["The learned potential PET-OMat, relaxations and nudged elastic bands for an interstitial's hops, then single points of the smaller cell in MACE-MPA-0 (49 atoms, at least 9 paths, minima and saddles relaxed again with 289 atoms): 15 min on 16 vCPUs (AMD EPYC).", "The learned potential PET-OMat, finite-difference Hessian to precondition DFT's steps, 4 runs (49 atoms): 29 to 30 s each on 4 vCPUs (AMD EPYC), summing to 1.9 min.", "r²SCAN single point, 32 runs (49 atoms, 75 k-points, spin-polarised): 3.7 to 11 min each on 16 vCPUs, summing to 3.9 h.", "Together these used 67 vCPU-hours."]}}